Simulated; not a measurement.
{"formula": "KAgMnBr4", "space_group": "P2_1/m", "property": "Bader charges", "method": {"name": "r²SCAN+U+rVV10 (U = 1.7 eV on Mn), with Bader's analysis of the density", "program": "our DFT code", "known_error": "In our tests on over 100 crystals, our DFT code's and VASP's mean charges of an element differed by 0.01 e in the median, and by about 0.3 e at most, in perchlorates, where our DFT code's match a calculation with all the electrons."}, "notes": ["Sites are numbered by element in the order of the structure's list, and are given only where an element's atoms differ by 0.05 e or more.", "A Bader charge is not an oxidation state: in a salt it's usually smaller, and in an alloy it also counts how the atoms share the space.", "Our own script averages the atoms' charges, and gives any maximum of the density on a bond between two like atoms of a non-metal or metalloid to those atoms.", "The remaining notes are on the crystal's structure and ground state.", "In our tests on five chlorides and bromides, the gap in r²SCAN with a U was up to 1.5 eV too narrow.", "r²SCAN+U+rVV10 can choose the wrong magnetic order, or give one to a crystal that really has none."], "structure": {"cell": {"a": 6.545, "b": 7.396, "c": 8.855, "beta": 104.01}, "sites": [["K", "2e", 0.2162, 0.25, 0.0522], ["Ag", "2e", 0.1729, 0.25, 0.5274], ["Mn", "2e", 0.7652, 0.25, 0.6717], ["Br", "2e", 0.513, 0.25, 0.4118], ["Br", "2e", 0.6303, 0.25, 0.9099], ["Br", "4f", 0.0407, -0.0012, 0.7211]], "relaxed_in": "r²SCAN+U+rVV10 (U = 1.7 eV on Mn)", "starting_structure": "a calculated one from the Alexandria database"}, "values": {"mean_charges_e": {"K": 0.87, "Ag": 0.51, "Mn": 1.29, "Br": -0.67}, "charges_of_unlike_sites_e": {"Br1": -0.64, "Br2": -0.74, "Br3": -0.64}, "mean_basin_volumes_Å3": {"K": 22.4, "Ag": 21.5, "Mn": 14.1, "Br": 37.5}}, "ground_state": {"method": "r²SCAN+U+rVV10", "program": "our DFT code", "energy_above_hull_meV_per_atom": 70, "magnetic_order": "antiferromagnetic"}, "run_times": {"this_property": ["Our DFT code, r²SCAN+U+rVV10 single point with Bader charges (14 atoms, 90 k-points, spin-polarised): 1.8 min on 16 vCPUs (Intel Xeon)."]}}